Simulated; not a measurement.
{"formula": "Sr4GeN4", "space_group": "C2/c", "property": "refractive index and optical absorption", "method": {"name": "r²SCAN by independent particles, moved to HSE06's gap, without excitons, local fields, phonons or spin–orbit coupling", "program": "dft", "known_error": "In our tests on 54 crystals with direct gaps over 1.2 eV, it missed the refractive index measured below the gap by 3% on average, while Abbe numbers were about a quarter too high, and absorption near the edge was often only half the measured."}, "notes": ["The onsets share the error of HSE06's gap. In our tests on 150 semiconductors to which it gave 1 to 4 eV, HSE06 missed the measured gap by 0.3 eV on average, and was up to about 1 eV too narrow in ionic ones.", "The remaining notes are on the crystal's structure and ground state.", "The gap in r²SCAN is typically 20 to 30% too narrow, by our tests."], "caution": "Some of these results are doubtful; see the notes after them.", "values": {"refractive_index_at_long_wavelengths": 2.34, "electronic_permittivity": 5.49, "refractive_index_at_589_nm": 2.56, "refractive_index_at_589_nm_by_polarisation": {"at 27° from a": 2.49, "along b": 2.53, "at 12° from c": 2.64}, "birefringence_at_long_wavelengths": 0.063, "birefringence_at_589_nm": 0.149, "abbe_number": null, "onset_of_direct_absorption_at_1_per_μm_eV": 2.43, "onset_above_band_gap_eV": 0.45, "onset_of_direct_absorption_at_10_per_μm_eV": 2.92, "direct_absorption_at_589_nm_per_μm": 0.0092, "efficiency_of_an_ideal_solar_cell_0.5_μm_thick_by_direct_absorption_percent": 11.9}, "structure": {"cell": {"a": 6.715, "b": 11.905, "c": 8.501, "beta": 105.75}, "sites": [["Sr", "8f", 0.1488, 0.1128, 0.4424], ["Sr", "8f", 0.2348, 0.3538, 0.1332], ["Ge", "4e", 0, 0.6247, 0.25], ["N", "8f", 0.0474, 0.27, 0.5921], ["N", "8f", 0.2461, 0.4602, 0.8397]], "relaxed_in": "r²SCAN", "starting_structure": "a calculated one from the Materials Project"}, "ground_state": {"method": "r²SCAN", "program": "dft", "energy_above_hull_meV_per_atom": 24, "magnetic_order": "none"}, "notes_on_the_results": {"notes": ["Every transition is moved up by 0.58 eV, which makes the least direct gap 2.08 eV, as in HSE06. The band gap in HSE06 is 1.98 eV, and without phonons nothing is absorbed between the two.", "The transition across r²SCAN's least direct gap, at Γ, is forbidden or nearly so: its Kane energy 2|p|²/m is under 0.01 eV. The first transition at that point whose mean Kane energy is 1 eV or more lies 0.39 eV higher.", "Direct absorption that is under 1 per μm, but can still matter in a thick piece, begins at the least direct gap of 2.08 eV.", "Some polarisation reaches 1 per μm at 2.33 eV, and at 2.53 eV all of them do, a spread of 0.20 eV. The first polarisation lies at 34° from a and the last at 40° from a, 74° apart.", "Up to 9 eV, the mean ε₂, smoothed by 0.1 eV, has peaks of 4.8 at 4.2 eV and 5.9 at 5.8 eV.", "Light of 589 nm lies above the direct gap, so the index there is the real part of a complex one, which we haven't tested and which can change fast with the wavelength. The mean index rises by 0.2600 from 656 to 486 nm, for an Abbe number of 6.0, which doesn't count, since the crystal absorbs at or near those wavelengths.", "Sunlight (AM1.5G) offers 14.9 mA/cm² above the band gap of 1.98 eV, of which a film 500 nm thick on a mirror, with no reflection at its front, absorbs 7.8 by direct transitions. With only the radiative loss of a perfect absorber with that gap, a film's efficiency would be 11.9%.", "The remaining notes are on the crystal's structure and ground state.", "The crystal lies 24 meV per atom above another structure of this formula, one from OQMD in space group P2_1/c."]}, "run_times": {"this_property": ["HSE06 single point with band energies (18 atoms, 48 k-points, bands at 3 k-points): 21 s on 16 vCPUs (AMD EPYC).", "r²SCAN single point with independent-particle optics (18 atoms, 60 k-points, 30-point k-mesh for the optics, 179 bands, k·p interpolation between the k-points): 88 s on 4 vCPUs (AMD EPYC).", "r²SCAN single point with independent-particle optics (18 atoms, 60 k-points, 1 k-point for the optics, 69 empty bands): 24 s on 4 vCPUs (AMD EPYC).", "Together these used 13 vCPU-minutes."]}}